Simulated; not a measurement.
{"title": "The residual resistivity of RhAl (CsCl type) with vacancies on sites of Al, 6.1 for each 100 of all its sites, which is 12% of its Al sites", "composition, at.%": {"Rh": 53.3, "Al": 46.7}, "the perfect crystal": "RhAl (CsCl type), Pm-3m (221)", "series": ["The residual resistivity of RhAl (CsCl type) with vacancies on sites of Al", "The residual resistivity of RhAl (CsCl type) with defects, about 6 for each 100 of all the crystal's sites", "The residual resistivity of aluminides with vacancies on sites of Al, about 6 for each 100 of all the crystal's sites"], "method": "The Kubo–Greenwood formula, summed by our own script on the levels and velocities of plane-wave PAW DFT in VASP 6.6.1, in r²SCAN, PBEsol and LDA, all on structures that PBEsol relaxed at 400 eV on 2×2×2 k-points. Each method has one self-consistent run on each cell, on 8 other inequivalent k-points, at 400 eV, with a Gaussian smearing of 0.1 eV and the PBE PAW datasets Al and Rh. The runs have no spin, and no moments were tried. A periodic cell conducts perfectly by itself, so each one's conductivity, as a mean over directions, was summed with an added scattering rate η of 0.1 to 0.5 eV (a Lorentzian's half width), and fitted to 1/(ρ + aη) + cη. The result is the cells' mean ρ, and the extrapolation is our own. The atoms are at rest, so it leaves out phonons, as well as grain boundaries, surfaces, spin–orbit coupling and localisation beyond the cell.", "structures found by": "Three supercells of different shapes each had 106 Rh and 106 Al sites. In each, 13 random Al atoms were taken out. Each cell was shaken and relaxed on the learned potential PET-MAD, and PBEsol then relaxed its atoms and its cell. The disorder is frozen in, and wasn't annealed. We didn't calculate whether the crystal would hold so much, or would hold it in this form, so a real film may instead have other defects, clusters or a second phase.", "our tests": "We compared about 680 of our results with about 3 defects for each 100 sites, in PBEsol, with the dilute limit by another method and program, which they needn't match exactly. In hosts with ample carriers, about 530 defects with no spin gave a median of 0.99 times that limit, with four fifths between 0.78 and 1.22 times, and all between 0.3 and 2.5. Another 70 weak scatterers, whose limit is under 5 µΩ·cm, gave 0.8 to 2.3 times, and 34 that were run with spin 0.2 to 1.9. In semimetals and other hosts with few carriers, 46 gave 0.1 to 3.3 times. That leaves out the cases that we call unresolved and ten whose guests lay in another place, and no larger amount was compared. The functionals share these errors, so their spread is no bound on them.", "lab check": "This method narrowly passed its lab check on crystals. r²SCAN (or PBEsol, for three with moments) was off by a factor of 1.32 on average, where our limit for passing is 1.35, against the measured residual resistivities of 21 crystals with 2 to 26% of vacancies or solutes. It gave 0.6 to 1.3 times the measured value, but 3.5 times for one nitride whose perfect crystal is unstable. It put in the right order all ten pairs that differ only in amount, and whose measured values differ by over 20%. None had interstitials or exchanged atoms, and none was of NiAl, TiN, Ru, Mo, Rh or Ir.", "doubts": ["Some of these results are doubtful; see the notes after them."], "results": {"r²SCAN": {"the residual resistivity, in µΩ·cm": 22.2, "the same from each cell alone, µΩ·cm": [18.8, 15.1, 32.9], "the same from η of 0.2 to 0.6 eV, µΩ·cm": 26.6, "the same for the perfect crystal, which should give zero, µΩ·cm": 0.7, "states at the Fermi level, per eV and atom": 0.24, "the perfect crystal's states there": 0.23}, "PBEsol": {"the residual resistivity, in µΩ·cm": 22.0, "the same from each cell alone, µΩ·cm": [19.4, 14.7, 31.8], "the same from η of 0.2 to 0.6 eV, µΩ·cm": 26.8, "the same for the perfect crystal, which should give zero, µΩ·cm": 0.7, "states at the Fermi level, per eV and atom": 0.25, "the perfect crystal's states there": 0.25}, "LDA": {"the residual resistivity, in µΩ·cm": 21.7, "the same from each cell alone, µΩ·cm": [19.4, 14.5, 31.3], "the same from η of 0.2 to 0.6 eV, µΩ·cm": 26.6, "the same for the perfect crystal, which should give zero, µΩ·cm": 0.7, "states at the Fermi level, per eV and atom": 0.25, "the perfect crystal's states there": 0.25}}, "the methods' range, as % of their mean": 2, "the resistivity over the number of defects for each 100 of all the sites, µΩ·cm": {"r²SCAN": 3.6, "PBEsol": 3.6, "LDA": 3.5}, "the relaxed cells, in PBEsol": {"density, g/cm³": 8.25, "the perfect crystal's density, g/cm³": 8.22, "swelling over the perfect crystal with as many sites, % by volume (unsure by 0.5 points or more)": -2.8, "the largest principal strain of any cell against the perfect crystal, at equal volumes, % (unsure by up to 2 points)": 0.2, "rms move of the atoms from their sites, Å": 0.05, "shortest and typical distance from an atom of the first element to the nearest of the second, Å": {"Al–Al": [2.81, 2.91], "Al–Rh": [2.45, 2.52], "Rh–Rh": [2.58, 2.91]}}, "the first cell": {"vectors, Å": [[-0.013, -11.78, 5.885], [2.934, -5.883, -11.763], [14.723, 2.962, 2.943]], "atoms, Å": [["Al", 4.48, -10.4, -7.4], ["Al", 4.38, -16.19, -4.43], ["Al", 4.43, -13.25, -4.45], ["Al", 4.42, -13.26, -1.43], ["Al", 4.44, -10.34, -4.44], ["Al", 4.45, -10.34, -1.43], ["Al", 4.38, -10.24, 1.53], ["Al", 4.4, -10.29, 4.39], ["Al", 4.44, -7.33, -7.44], ["Al", 4.43, -7.36, -4.42], ["Al", 4.43, -7.37, -1.4], ["Al", 4.38, -7.38, 4.34], ["Al", 4.47, -4.37, -7.36], ["Al", 4.48, -4.4, -4.4], ["Al", 4.43, -4.38, -1.41], ["Al", 7.33, -10.34, -7.46], ["Al", 4.46, -13.24, 1.49], ["Al", 4.42, -1.48, -1.49], ["Al", 4.38, -1.48, 1.46], ["Al", 7.33, -16.08, -4.47], ["Al", 7.35, -13.23, -1.44], ["Al", 7.35, -10.42, -4.45], ["Al", 7.38, -10.32, -1.44], ["Al", 7.39, -10.35, 1.54], ["Al", 7.35, -10.22, 4.41], ["Al", 7.34, -7.35, -7.38], ["Al", 7.36, -7.35, -4.39], ["Al", 7.33, -7.35, -1.43], ["Al", 7.36, -7.39, 1.51], ["Al", 10.25, -13.24, -4.46], ["Al", 7.34, -4.39, -7.34], ["Al", 7.33, -4.42, -1.48], ["Al", 7.31, -4.41, 1.47], ["Al", 7.27, -4.53, 4.38], ["Al", 7.38, -1.46, -1.49], ["Al", 7.38, -1.43, 1.44], ["Al", 10.24, -7.34, -7.36], ["Al", 7.36, -10.27, 7.3], ["Al", 10.22, -13.21, -1.43], ["Al", 10.25, -10.34, -4.38], ["Al", 10.26, -10.29, 1.53], ["Al", 10.26, -7.36, -4.4], ["Al", 10.26, -7.39, -1.49], ["Al", 10.28, -7.38, 1.48], ["Al", 10.26, -7.38, 4.42], ["Al", 13.2, -13.22, -4.39], ["Al", 10.22, -4.34, -7.33], ["Al", 10.21, -4.37, -4.39], ["Al", 10.25, -4.32, -1.5], ["Al", 10.28, -4.41, 1.48], ["Al", 10.28, -4.42, 4.42], ["Al", 10.21, -1.43, -4.33], ["Al", 10.29, -1.43, 1.42], ["Al", 13.22, -7.34, -7.34], ["Al", 10.29, 1.53, 1.42], ["Al", 13.25, -13.21, -1.45], ["Al", 13.21, -10.34, -4.39], ["Al", 13.19, -10.31, -1.46], ["Al", 13.22, -10.31, 1.5], ["Al", 13.2, -10.28, 4.43], ["Al", 13.2, -7.37, -4.4], ["Al", 13.22, -7.37, -1.47], ["Al", 13.22, -7.39, 1.48], ["Al", 13.31, -7.35, 4.44], ["Al", 13.28, -7.37, 7.41], ["Al", 13.23, -4.37, -7.34], ["Al", 13.22, -4.35, -4.4], ["Al", 13.23, -4.39, -1.47], ["Al", 13.24, -4.41, 1.47], ["Al", 13.27, -4.42, 4.43], ["Al", 16.26, -10.33, -4.42], ["Al", 13.19, -1.4, -4.4], ["Al", 13.18, -1.44, -1.46], ["Al", 13.23, -1.41, 1.47], ["Al", 13.27, -1.46, 4.43], ["Al", 13.26, 1.51, 1.46], ["Al", 16.24, -4.34, -7.35], ["Al", 16.2, -10.35, -1.48], ["Al", 16.19, -10.29, 1.48], ["Al", 1.46, -13.21, 1.48], ["Al", 16.22, -7.34, -4.44], ["Al", 16.21, -7.37, -1.49], ["Al", 1.49, -10.3, -1.4], ["Al", 1.5, -10.23, 4.39], ["Al", 16.22, -4.38, -4.44], ["Al", 16.21, -4.4, -1.47], ["Al", 1.51, -7.36, -1.42], ["Al", 1.5, -7.41, 1.49], ["Al", 16.22, -1.46, -4.49], ["Al", 1.48, -4.42, -4.41], ["Al", 1.51, -4.43, -1.42], ["Al", 1.53, -4.4, 1.47], ["Al", 1.48, -1.46, -1.38], ["Rh", 0.0, -5.91, 2.92], ["Rh", 2.95, -5.88, -11.74], ["Rh", 2.93, -14.72, -5.87], ["Rh", 2.94, -14.7, -2.93], ["Rh", 2.93, -11.78, -5.9], ["Rh", 2.93, -11.77, -2.94], ["Rh", 2.94, -11.79, 0.03], ["Rh", 2.92, -11.79, 2.94], ["Rh", 2.95, -8.83, -8.83], ["Rh", 2.96, -8.82, -5.9], ["Rh", 2.95, -8.84, -2.95], ["Rh", 2.95, -8.85, 0.02], ["Rh", 2.92, -8.82, 2.92], ["Rh", 2.96, -5.86, -8.84], ["Rh", 2.96, -5.88, -5.88], ["Rh", 2.96, -5.89, -2.94], ["Rh", 2.98, -5.89, 0.03], ["Rh", 2.97, -5.92, 2.86], ["Rh", 2.94, -2.96, -5.86], ["Rh", 2.93, -2.96, -2.95], ["Rh", 2.95, -2.93, 0.02], ["Rh", 2.96, 0.02, 0.01], ["Rh", 5.87, -14.66, -5.9], ["Rh", 5.89, -14.68, -2.96], ["Rh", 5.88, -11.82, -5.9], ["Rh", 5.87, -11.79, -2.93], ["Rh", 5.9, -11.78, 0.05], ["Rh", 5.89, -11.78, 2.95], ["Rh", 5.88, -8.81, -8.86], ["Rh", 5.89, -8.84, -5.89], ["Rh", 5.88, -8.85, -2.95], ["Rh", 5.89, -8.84, 0.02], ["Rh", 5.89, -8.8, 2.93], ["Rh", 5.87, -8.78, 5.85], ["Rh", 5.9, -5.85, -8.86], ["Rh", 5.89, -5.89, -5.89], ["Rh", 5.88, -5.9, -2.94], ["Rh", 5.86, -5.88, 0.04], ["Rh", 5.84, -5.92, 2.86], ["Rh", 5.92, -2.93, -5.84], ["Rh", 5.91, -2.95, -2.95], ["Rh", 5.89, -2.92, 0.02], ["Rh", 5.89, -2.92, 2.92], ["Rh", 5.88, 0.02, -0.01], ["Rh", 8.79, -14.69, -2.96], ["Rh", 8.79, -11.82, -5.91], ["Rh", 8.8, -11.79, -2.93], ["Rh", 8.82, -11.76, 0.03], ["Rh", 8.85, -11.76, 3.04], ["Rh", 8.8, -8.85, -5.9], ["Rh", 8.8, -8.85, -2.94], ["Rh", 8.84, -8.84, 0.0], ["Rh", 8.84, -8.81, 2.99], ["Rh", 8.83, -8.79, 5.87], ["Rh", 8.82, -5.85, -8.85], ["Rh", 8.8, -5.88, -5.88], ["Rh", 8.8, -5.89, -2.93], ["Rh", 8.84, -5.88, 0.0], ["Rh", 8.83, -5.88, 2.94], ["Rh", 8.77, -2.92, -5.83], ["Rh", 8.76, -2.92, -2.96], ["Rh", 8.83, -2.93, 0.01], ["Rh", 8.82, -2.92, 2.96], ["Rh", 8.85, 0.03, -0.03], ["Rh", 11.73, -14.7, -2.91], ["Rh", 11.74, -11.76, -5.89], ["Rh", 11.72, -11.77, -2.92], ["Rh", 11.72, -11.75, 0.0], ["Rh", 11.73, -11.75, 2.99], ["Rh", 11.72, -8.82, -5.89], ["Rh", 11.74, -8.84, -2.94], ["Rh", 11.75, -8.84, 0.0], ["Rh", 11.76, -8.81, 2.97], ["Rh", 11.78, -8.79, 5.88], ["Rh", 11.75, -5.85, -8.79], ["Rh", 11.74, -5.86, -5.86], ["Rh", 11.75, -5.87, -2.93], ["Rh", 11.76, -5.88, -0.01], ["Rh", 11.77, -5.87, 2.95], ["Rh", 11.77, -5.88, 5.88], ["Rh", 11.74, -2.91, -5.87], ["Rh", 11.76, -2.91, -2.93], ["Rh", 11.77, -2.93, 0.01], ["Rh", 11.77, -2.92, 2.96], ["Rh", 11.76, 0.04, 0.0], ["Rh", 11.76, 0.02, 2.97], ["Rh", 14.69, -14.7, -2.92], ["Rh", 14.71, -11.76, -2.93], ["Rh", 14.71, -11.75, 0.01], ["Rh", 14.73, -11.78, 2.96], ["Rh", 14.69, -8.83, -5.87], ["Rh", 14.71, -8.82, -2.95], ["Rh", 14.72, -8.82, -0.01], ["Rh", 14.72, -8.83, 2.94], ["Rh", 14.75, -8.82, 5.89], ["Rh", 14.7, -5.87, -5.87], ["Rh", 14.71, -5.87, -2.95], ["Rh", 14.73, -5.88, -0.01], ["Rh", 14.71, -5.88, 2.93], ["Rh", 14.74, -5.89, 5.87], ["Rh", 14.7, -2.91, -5.87], ["Rh", 14.73, -2.91, -2.93], ["Rh", 14.73, -2.93, 0.01], ["Rh", 14.71, -2.93, 2.94], ["Rh", 14.75, 0.01, 0.0], ["Rh", 14.71, 0.01, 2.95]]}, "notes_on_the_results": {"doubts": ["In r²SCAN, PBEsol and LDA the cells differ so much that the value is over 15% unsure.", "In PBEsol and LDA a higher range of η moves the value by over 20%."]}, "run_times": ["relaxations with the learned potential PET-MAD, and not DFT, 4 runs (199 to 212 atoms): 18 to 36 s each on 4 vCPUs (AMD EPYC, Intel Xeon).", "PBEsol relaxation, in VASP, 4 runs (199 to 212 atoms): 643 to 1,335 s each on 32 vCPUs (AMD EPYC).", "r²SCAN single point with optical matrix elements, in VASP, 6 runs (199 to 212 atoms): 1,139 to 2,700 s each on 32 vCPUs (AMD EPYC, Intel Xeon).", "PBEsol single point with optical matrix elements, in VASP, 6 runs (199 to 212 atoms): 793 to 2,042 s each on 32 vCPUs (AMD EPYC, Intel Xeon).", "LDA single point with optical matrix elements, in VASP, 6 runs (199 to 212 atoms): 850 to 1,373 s each on 32 vCPUs (AMD EPYC, Intel Xeon)."]}